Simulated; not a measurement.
{"formula": "Co(BF4)F", "space_group": "C2/c", "property": "relaxed structure and formation energy", "method": {"name": "r²SCAN+U (U = 2.3 eV on Co)", "program": "dft", "known_error": "On oxides and halides with a U in our tests, it missed measured formation enthalpies by 0.03 eV per atom and volumes by 1% on average. Its competing phases and elements may have used any of our builds. Put on one zero, their energies agreed within 0.13 meV per atom in nine of ten, but about one magnetic run in fifty ended in another state."}, "notes": ["The hull is built from a list of measured and predicted phases of these elements, in the same method. Most of those were relaxed by a learned potential and then loosely by DFT, which in a few left the potential's cell as it was.", "The energies of the metals with a U, and of O₂, F₂ and Cl₂, each have a shift that is fitted to measured formation enthalpies.", "In our tests on fluorides of Cr and Co, the method favoured the metal's higher valence by about 0.2 eV per metal atom, which bears on the energy above the hull.", "A label such as F1 counts that element's sites, in the structure's order.", "The formation energy is relative to Co's fitted energy, α-rhombohedral B and F₂'s fitted energy.", "Our list of phases has no other structure of this formula, so none was compared.", "Its gap is called direct or indirect in the zone of the magnetic cell, which is twice as large as the crystal's primitive cell and folds its bands.", "In our tests on five chlorides and bromides, the gap in r²SCAN with a U was up to 1.5 eV too narrow. We have tested no fluoride, whose gap may be several eV too narrow.", "r²SCAN+U can choose the wrong magnetic order, or give one to a crystal that really has none."], "caution": "Some of these results are doubtful; see the notes after them.", "values": {"formation_energy_eV_per_atom": -2.754, "energy_above_hull_meV_per_atom": 0, "band_gap_eV": 3.73, "gap_is_direct": false, "least_direct_gap_eV": 3.74, "density_g_per_cm3": 3.07, "volume_Å3_per_atom": 12.75, "magnetic_order": "antiferromagnetic", "kind_of_order_is_decided_in_this_method": true, "net_moment_μB_per_formula_unit": 0.0, "dimensions_of_bonding": 3, "is_polar": false, "nearest_neighbours_Å": {"B–F": 1.4, "Co–F": 1.92}, "neighbours": {"Co": "6 F (2 at 1.92, 2 at 2.12 and 2 at 2.13 Å) [CoF₆ octahedron, uneven bonds, angles 86 to 94°]", "B": "4 F at 1.40 Å", "F1": "2 Co at 1.92 Å (138° apart)", "F2": "1 B at 1.40 Å and 1 Co at 2.12 Å (B–F–Co 133°)", "F3": "1 B at 1.40 Å and 1 Co at 2.13 Å (B–F–Co 142°)"}, "shortest_distances_of_other_pairs_Å": {"Co–Co": 3.58}, "lowest_mixture_of_other_formulas": [{"formula": "BF3", "space_group": "P2_1/c", "share_of_atoms": 0.571, "formation_energy_eV_per_atom": -3.014, "structure_is_from": "the Materials Project"}, {"formula": "CoF2", "space_group": "P4_2/mnm", "share_of_atoms": 0.429, "formation_energy_eV_per_atom": -2.363, "structure_is_from": "the Materials Project"}], "energy_above_that_mixture_meV_per_atom": -19}, "structure": {"cell": {"a": 6.788, "b": 8.25, "c": 7.151, "beta": 116.93}, "sites": [["Co", "4a", 0, 0, 0], ["B", "4e", 0, 0.3279, 0.25], ["F", "4e", 0, 0.9159, 0.25], ["F", "8f", 0.0903, 0.2302, 0.1478], ["F", "8f", 0.1658, 0.4259, 0.3982]], "relaxed_in": "r²SCAN+U (U = 2.3 eV on Co)", "before_relaxation": {"source": "a guess, made by putting other elements into another crystal's structure, and relaxing or resizing it with learned potentials", "space_group": "C2/c", "cell": {"a": 6.848, "b": 7.878, "c": 6.996, "beta": 116.45}, "sites": [["Co", "4a", 0, 0, 0], ["B", "4e", 0, 0.3402, 0.25], ["F", "4e", 0, 0.9052, 0.25], ["F", "8f", 0.0952, 0.2369, 0.1501], ["F", "8f", 0.162, 0.442, 0.4036]]}}, "notes_on_the_results": {"notes": ["DFT reaches this structure both by itself and after a learned potential has taken the relaxation's first steps. No distortion of lower symmetry was looked for, except any that an order of spins or orbitals brings, so the crystal may be unstable against one.", "Through its 6 F, Co shares corners with 2 Co (Co–F–Co 138°) and 4 B. Through its 4 F, B shares corners with 4 Co.", "Occupations of the d shells' natural orbitals, out of 1 for each spin, with U = 2.3 eV on Co: Co, majority 1.00 × 4, 0.99 and minority 1.00 × 2, 0.10, 0.05, 0.04.", "The electrons with a U may settle in several states, and this is the lowest that a search found in this cell."]}, "run_times": {"relaxation_and_ground_state": ["The learned potential PET-OMat, first guess at the structure, which DFT may not use (14 atoms): 9 s on 4 vCPUs (Intel Xeon).", "r²SCAN+U single point, 11 runs: from 9 s (14 atoms, 63 k-points, light settings) to 25 s (14 atoms, 63 k-points, spin-polarised) on 4 vCPUs (AMD EPYC), summing to 3.4 min.", "r²SCAN+U single point, 11 runs (spin-polarised): from 8 s (28 atoms, 32 k-points, light settings) to 23 s (28 atoms, 120 k-points) on 16 vCPUs (AMD EPYC), summing to 2.9 min.", "r²SCAN+U search for the lowest filling of the orbitals, 3 runs (spin-polarised, light settings): from 35 s (28 atoms, 8 k-points) to 3.5 min (14 atoms, 18 k-points) on 4 vCPUs (AMD EPYC), summing to 5.5 min.", "r²SCAN+U relaxation, 2 runs (14 atoms, spin-polarised): 12 s (36 k-points, 6 steps) and 14 s (63 k-points, 7 steps) on 16 vCPUs (AMD EPYC).", "r²SCAN+U single point with band energies, 2 runs (28 atoms, 120 k-points, spin-polarised): 27 s (bands at 33 k-points) and 31 s (bands at 75 k-points) on 16 vCPUs (AMD EPYC).", "Together these used 1.8 vCPU-hours."]}}